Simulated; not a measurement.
{"property": "adsorption energy", "adsorbate": "B2H6", "adsorbate_name": "diborane", "adsorbate_formula": "H6B2", "surface": "amorphous SiO₂ with 4.1 OH per nm²", "series": ["Adsorption of B2H6 on hydroxylated amorphous oxides, changing the oxide", "Adsorption of B2H6 on hydroxylated SiO₂, changing its form and face", "Adsorption of B2H6 on the metals, nitrides and oxides that meet in selective deposition, changing the surface", "Adsorption of B2H6 on amorphous SiO₂, changing how the surface is ended"], "definition": "The energy of the slab with one adsorbate, less those of the relaxed clean slab and the free adsorbate, so that a negative one means binding. It has no zero-point, thermal or spin–orbit term.", "method": "Plane-wave PAW DFT, with a dipole correction and Gaussian smearing of 0.01 eV, extrapolated to none. r²SCAN+rVV10 relaxed the slabs at a cutoff of 570 eV with the Γ point. rev-vdW-DF2, RPBE-D3, HSE06-D3 and ωB97M-V are self-consistent single points on those structures, at 510 eV (570 for ωB97M-V). D3 is the dftd3 library's, with zero damping for RPBE and Becke–Johnson damping for HSE06. The free adsorbate is in a box, at Γ. The DFT code's cutoffs are the middle of a smooth edge, and its single points have its search for lower electronic states. The slab's runs have no spin, and that with the adsorbate was tested for a magnetic state.", "slab": "The slab was cut from a glass that the learned potential PET-MAD-S 1.6 quenched from the melt, and that r²SCAN+rVV10 relaxed to zero stress. Its lower part is held, and the cut bonds there are capped with H or OH. That potential chose which silanols to condense, and annealed the top, and r²SCAN+rVV10 then chose among several forms. Its cell has 60 O, 29 Si and 12 H, and one adsorbate on one side, which is 0.69 per nm².", "search": "The learned potential PET-MAD with D3 proposed poses from 80 starts and 48 further moves. DFT took a few steps in 10 trials, and went on to relax 4. The search was for the whole molecule, and didn't look for its reactions, whose products may lie much lower. Starts were put in contact, so a barrier may lie between the gas and a structure here.", "known_errors": "Against 14 measured energies of small molecules on hydroxylated silica, r²SCAN+rVV10 failed our check. It missed them by 0.51 eV on average (95% of their mean), mostly binding too strongly, and changes between like cases by 0.30 eV (326%). The other methods' errors in the energies were 83% in rev-vdW-DF2, 78% in RPBE-D3, 101% in HSE06-D3 and 93% in ωB97M-V. All but one of those cases set a powder against the best site of a small patch of glass, which has deep hollows and strained Si. They leave out additions across a Si–O bond, by a rule made after the first results. On quartz, the one crystal, r²SCAN+rVV10's error was 5%. None of those adsorbates had B. In 76 adsorptions of molecules on silicon and, less often, its oxide and nitride, mostly weak ones, the mean differences from our values corrected to CCSD(T) were 8% (0.05 eV) for r²SCAN+rVV10, 10% for rev-vdW-DF2, 12% for ωB97M-V, 15% for RPBE-D3 and 17% for HSE06-D3. In 70 random cases, two searches that were at least as thorough as this one differed by over 0.05 eV in five (by up to 1.2 eV, or about 50%), and in a sixth only one of them found a minimum with the molecule whole. So a lower structure is missed in a few per cent or more. In 25 cases, 1.3 to 2 times the area moved the energy by 0.02 eV on average (1%), and 0.19 at most. In 27 cases on nine crystalline faces, a slab half as thick again moved it by 0.01 eV on average (1%) and 0.08 at most, but on rutile TiO₂(110) the thickness moved it by up to 0.3 eV (12%). ", "notes": ["This is one patch of 1.5 nm² of one glass, whose sites differ from each other and from other patches'. It has strained small rings, and hollows about 5 Å deep.", "The energies here count from a higher, metastable form."], "adsorption_energy_eV": {"r²SCAN+rVV10": -0.39, "rev-vdW-DF2": -0.39, "RPBE-D3": -0.4, "HSE06-D3": -0.45, "ωB97M-V": -0.41}, "agreement": "The 5 functionals agree on the sign. They span 0.06 eV, or 15% of r²SCAN+rVV10's value.", "in_r²SCAN+rVV10": {"geometry": {"about": "A bond here is a distance within 0.4 Å of the sum of two covalent radii, or 0.3 Å with H.", "binding": "No atom of it is within bonding distance of the surface, and it has no ordinary hydrogen bond.", "pair_that_comes_nearest_to_a_bond_ang": {"adsorbate B to surface H": 2.41}, "height_of_its_lowest_B_over_the_outermost_O_ang": -0.83, "its_most_changed_bonds_free_and_adsorbed_ang": {"B–H": [[1.313, 1.33], [1.313, 1.325], [1.313, 1.302], [1.313, 1.302]]}, "largest_move_in_the_slab_but_for_H_ang": {"O": 0.05}, "shortest_distance_to_its_periodic_images_ang": 8.7}, "parts_of_the_energy_eV": {"straining_the_slab": 0.01, "straining_the_adsorbate": 0.01, "joining_the_two_in_those_shapes": -0.41}, "rVV10's_term_within_the_whole_eV": -0.2, "bader_charges_e": {"net_on_the_adsorbate's_atoms": 0.02}, "dipole_of_the_free_adsorbate_debye": 0.0, "shift_of_the_vacuum_level_on_adsorption_eV": -0.07, "structure": {"about": "In Å, from the slab's nearest atom, with z along the outward normal.", "cell_ang": [[12.048, 0.0, 0.0], [-0.184, 12.041, 0.0], [0.0, 0.0, 32.0]], "adsorbate": ["B 3.30 -2.27 -0.76", "H 4.12 -1.88 -1.54", "H 3.29 -1.46 0.29", "H 3.26 -3.39 -0.38", "B 2.12 -1.12 -0.18", "H 1.28 -1.48 0.59", "H 2.10 -1.92 -1.21", "H 2.16 0.00 -0.56"], "nearest_atoms_of_the_slab": ["H 0.00 0.00 0.00", "O 1.85 -0.26 -3.49", "O 2.09 -2.91 -3.89", "O -0.79 0.50 -0.24", "O 2.12 2.35 -2.40", "O 3.10 -5.25 -2.85", "Si 1.33 1.29 -3.37", "O -0.61 -3.88 -0.38", "O 6.39 -4.11 -1.16", "O 7.28 -2.07 -2.59", "Si 1.45 -1.52 -4.46", "O 4.91 -6.19 -1.18", "Si -0.69 1.77 -1.26", "O -0.17 1.30 -2.74", "O 0.32 2.93 -0.68", "H -0.67 -4.45 0.39", "Si 7.54 -2.97 -1.24", "O 7.43 -2.06 0.07", "Si 3.71 -6.59 -2.16", "O -1.16 -2.99 -2.71", "Si 2.16 -4.55 -3.97"]}}, "orbital_levels_from_the_vacuum_eV": {"about": "A thin slab's edges differ from a thick crystal's, and may be those of either face. An empty level within 1.2 eV of the vacuum is left out.", "r²SCAN+rVV10": {"clean_slab_over_the_whole_zone": {"highest_filled": -8.15, "lowest_empty": -1.94}, "free_adsorbate": {"highest_filled": -8.14, "lowest_empty": -1.6}, "with_the_adsorbate_on_the_mesh": {"highest_filled": -8.11, "lowest_empty": -1.99, "shares_of_those_on_the_adsorbate": [0.0, 0.89]}}, "HSE06": {"clean_slab_over_the_whole_zone": {"highest_filled": -9.09, "lowest_empty": -1.75}, "free_adsorbate": {"highest_filled": -8.85, "lowest_empty": -1.37}, "with_the_adsorbate_on_the_mesh": {"highest_filled": -9.04, "lowest_empty": -1.63, "shares_of_those_on_the_adsorbate": [0.08, 0.54]}}}, "runs_below": "They are those on the slab with its adsorbate, and any that ran out of memory. The references' had like inputs, and are left out with their warnings. The first steps were stopped after six on purpose, which the DFT code can call a failure.", "run_times": ["search for poses with the learned potential PET-MAD-S 1.6.0 and D3 (109 atoms): 2,062 s on 16 vCPUs (AMD EPYC).", "r²SCAN+rVV10 first steps from several poses in the DFT code, 3 runs (109 atoms): 213 to 332 s each on 8 vCPUs (AMD EPYC).", "r²SCAN+rVV10 relaxation, 4 runs (109 atoms): 36 to 287 s each on 8 vCPUs (AMD EPYC).", "r²SCAN+rVV10 single point, 2 runs (109 atoms): 136 to 224 s each on 8 vCPUs (AMD EPYC).", "rev-vdW-DF2 and RPBE single points (109 atoms): 78 s on 8 vCPUs (AMD EPYC).", "HSE06 single point (109 atoms): 11 s on one H200.", "ωB97M-V single point (109 atoms): 21 s on one H200."]}